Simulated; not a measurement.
{"formula": "Sc3MgO", "space_group": "Pm-3m", "property": "phonon-limited electrical resistivity", "method": {"name": "Harmonic phonons and their coupling to the electrons by linear response in r²SCAN, without spin–orbit coupling, and then the Boltzmann equation, whose result our own script scales to the converged plasma energy", "program": "dft", "known_error": "In our tests it gave 0.35 to 1.6 times the measured resistivities of 37 compounds, and typically 0.85 times."}, "notes": ["The mesh of phonons stands for a supercell 13 Å wide. The electrons' smearing of 0.4 eV, with which the phonons were calculated, can hide a weak charge-density wave. For the sums over the Fermi surface, the phonons and their coupling were interpolated onto a much denser mesh.", "The wire is a square one along an edge of the cubic cell, whose walls scatter every electron diffusely. Wires in other directions may differ: in our two tests on cubic metals, they gave up to 7% more in NiAl, and about twice as much in ReO₃.", "In our tests on 20 superconductors, λ in r²SCAN was typically 1.5 times the value inferred from experiment."], "caution": "Some of these results are doubtful; see the notes after them.", "structure": {"cell": {"a": 4.479}, "sites": [["Sc", "3c", 0, 0.5, 0.5], ["Mg", "1a", 0, 0, 0], ["O", "1b", 0.5, 0.5, 0.5]], "relaxed_in": "r²SCAN", "starting_structure": "a calculated one, made by putting other elements into a structure from the Materials Project or the Crystallography Open Database and relaxing it with the learned potential PET-OMat"}, "values": {"resistivity_300K_microohm_cm": 28, "resistivity_rise_300K_percent_per_K": 0.4, "resistivity_77K_microohm_cm": 2.4, "resistivity_of_8nm_wire_along_best_of_three_axes_300K_microohm_cm": 57, "current_weighted_mean_free_path_300K_nm": 8.1, "drude_lifetime_300K_fs": 22, "electronic_thermal_conductivity_by_wiedemann_franz_300K_W_per_m_K": 26, "plasma_energy_eV": 2.8, "root_mean_square_fermi_speed_1e6_m_per_s": 0.33, "states_of_both_spins_at_fermi_level_per_eV_per_atom": 0.51, "electron_phonon_coupling_lambda": 0.21, "transport_electron_phonon_coupling": 0.21, "phonon_energy_below_which_half_of_the_transport_coupling_lies_meV": 26, "phonon_energy_below_which_half_of_the_resistivity_at_77K_lies_meV": 23}, "ground_state": {"method": "r²SCAN", "program": "dft", "energy_above_hull_meV_per_atom": 0, "magnetic_order": "none"}, "notes_on_the_results": {"notes": ["In μΩ cm, the resistivity is 1207 times the transport coupling, λ_tr, over the square of the plasma energy in eV, times 0.90 for how fully 300 K excites the phonons, and times 0.97 for the rest: the current favours the states that scatter least, and the bands change within kT of the Fermi level. The rise with temperature and the value at 77 K are by Ziman's formula, which at 77 K lay 10 to 80% above the full Boltzmann equation in our tests.", "The mean free path isn't scaled to the converged plasma energy, and its convergence with the mesh for the Fermi surface wasn't checked. With an eighth of the points on the mesh for the Fermi surface, the resistivity comes out within 1%, and the wire's differs by under 1%. The full mesh's density of states is within 3% of the converged one. The phonons' own mesh wasn't refined. The phonons were calculated directly at none of the wavevectors that would double the primitive cell, so an instability there could be missed."]}, "run_times": {"this_property": ["r²SCAN single point, 2 runs (5 atoms): 3 s (5×5×5 k-mesh) and 4 s (11×11×11 k-mesh) on 4 vCPUs.", "r²SCAN relaxation (5 atoms, 500 k-points, 2 steps): 3 s on 4 vCPUs (AMD EPYC 9R45).", "r²SCAN DFPT electron–phonon coupling with its ground state, Boltzmann resistivity and Eliashberg equations (5 atoms, 9×9×9 k-mesh, 3×3×3 q-mesh, 22×22×22 fine k- and q-mesh): 2.6 min on 16 vCPUs (AMD EPYC).", "Together these used 42 vCPU-minutes."]}}